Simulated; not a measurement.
{"formula": "NiPd3Au4", "space_group": "I4/mmm", "property": "orbital make-up of the electronic states", "method": {"name": "r²SCAN, with Löwdin's projections of the states", "program": "our DFT code", "known_error": "In our tests on 61 crystals, our DFT code and VASP agreed within 0.05 eV on a centre and 1 point on a share nine times in ten, but another choice of orbitals often changes a share by 10 to 60% of itself, and typically moves a centre by 0.1 eV, or by 0.3 for an early metal's d and 0.7 for a metal's p."}, "notes": ["Our DFT code projects the states on free atoms' orbitals, made orthogonal by Löwdin's method, and our own script averages over energy, so counts and shares are approximate.", "A shell's centre is the mean energy of the middle 80% of its filled states, over all its element's atoms, and its marks are the means around their 10% and 90% points. Its count includes its share of the bonds, so a formally empty shell has one too.", "Energies are from the Fermi level, and states are counted down to −12 eV. A shell may have gaps between its marks, so its centre is a mean and needn't be a level. Weight in a distant band can pull a mark far out, and the centre too.", "Densities of states are of both spins, and are converged to about 5%, except beside narrow peaks and in dips. Those at the Fermi level are averaged over about 0.1 eV, so beside a steep edge they take in its tail.", "The rest of the states lies in shells that aren't named, such as most elements' outer s, or in no orbital, as between the atoms. Most metals' empty p shells aren't projected on, so their neighbours' counts and shares take in part of that weight.", "These states are calculated without spin–orbit coupling, which would split Au 5d.", "The remaining notes are on the crystal's structure and ground state.", "r²SCAN can give a metal moments that are too large, or that the real one lacks, and can choose the wrong order."], "caution": "The crystal's structure or ground state is in some doubt; see the notes after the results.", "values": {"filled_shells": {"Ni 3d": {"electrons_per_atom": 8.7, "centre_eV": -1.87, "lower_mark_eV": -4.0, "upper_mark_eV": -0.5}, "Pd 4d": {"electrons_per_atom": 9.4, "centre_eV": -2.23, "lower_mark_eV": -5.0, "upper_mark_eV": -0.7}, "Au 5d": {"electrons_per_atom": 9.7, "centre_eV": -4.27, "lower_mark_eV": -5.9, "upper_mark_eV": -1.7}}, "states_at_the_fermi_level_per_eV_per_atom": 0.56, "mean_states_per_eV_per_atom_in_ranges_from_the_fermi_level": {"−1.5 to 0 eV": 1.5, "−0.3 to 0 eV": 0.65, "0 to 0.3 eV": 0.48, "0 to 1.5 eV": 0.35}, "shares_at_the_fermi_level_percent": {"Ni 3d": 35, "Pd 4d": 33, "Au 5d": 12, "the rest": 20}, "states_at_the_fermi_level_per_eV_per_atom_of_its_element": {"Ni 3d": 1.56, "Pd 4d": 0.5, "Au 5d": 0.14}}, "structure": {"cell": {"a": 4.013, "c": 15.659}, "sites": [["Ni", "2a", 0, 0, 0], ["Pd", "2b", 0, 0, 0.5], ["Pd", "4e", 0, 0, 0.2505], ["Au", "8g", 0, 0.5, 0.122]], "relaxed_in": "r²SCAN", "starting_structure": "a calculated one from the Alexandria database"}, "ground_state": {"method": "r²SCAN", "program": "our DFT code", "energy_above_hull_meV_per_atom": 56, "magnetic_order": "antiferromagnetic", "kind_of_order_is_decided_in_this_method": false}, "notes_on_the_results": {"notes": ["Within 1.5 eV of the Fermi level the density of states, per eV and atom and averaged over about 0.1 eV, is highest (2.17) at the lower end of that range. Within 1.5 eV of the Fermi level it is lowest (0.24) at +1.15 eV.", "The remaining notes are on the crystal's structure and ground state.", "The magnetic order is undecided, since the lowest states are too close to rank with confidence."]}, "run_times": {"this_property": ["Our DFT code, r²SCAN single point with density of states (16 atoms, 405 k-points, 2,601-point k-mesh for the density of states, spin-polarised): 4.9 min on 16 vCPUs (AMD EPYC)."]}}